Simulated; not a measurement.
{"material": "amorphous SiO₂/largely crystalline HfO₂ with an oxide layer of 50% Gd and 50% Tm", "family": "dipole layers between amorphous silica and largely crystalline hafnia", "design": {"dopant": "Tm", "codopant": "Gd", "share": 50}, "added_cations_1e14_per_cm2": {"Gd": 3.63, "Tm": 3.63}, "method": "Learned potentials made this structure. NEP89 quenched the two films, and PET-MAD relaxed them, and then, with every mass set to 25 u, melted the middle of the stack at 5000 K, held it at 3200 K for 4.5 ps, cooled it to 1400 K in 9 ps and then to 100 K, and relaxed it. r²SCAN in VASP at 420 eV (PAW, Γ point, dipole correction) then relaxed it for up to 12 steps, towards 0.12 eV/Å. Atoms tagged 0 stayed where the potentials put them, and those tagged 2 moved as one body. A threshold shift is the vacuum step of a blank, which is the same stack with a layer of HfO₂, less this stack's. The learned potential is poor for open 4f shells, so it melted Y in place of Gd, and only the DFT relaxation tells the two apart. There Gd is trivalent, with its 4f electrons held in the core, so their levels are left out of the gap. The learned potential is poor for open 4f shells, so it melted Lu in place of Tm, and only the DFT relaxation tells the two apart. There Tm is trivalent, with its 4f electrons held in the core, so their levels are left out of the gap. Our DFT code has no PAW file of Eu, Gd or Yb with 4f in the core, so VASP calculated these cells. The undoped ones are our DFT code's.", "check_against_measurements": "This method missed its check: for six elements, differences between mean shifts were 0.32 V off, where 0.25 was allowed and predicting no change gives 0.44. That supports a large change's direction, and not its size. The other quantities are unchecked. Measured with Gd alone, in other stacks: about −0.35 V from a cap of unknown dose, though +0.11 V without the gate's silicon overlayer (Caraveo-Frescas et al., Applied Physics Letters, 2012). No measured shift was compared for Tm.", "limits": "There is no silicon channel, gate metal or fixed charge, and the layer was put at the interface by hand. The potentials have no explicit long-range electrostatics. PET-MAD's energies favour large dipoles more than r²SCAN's do, so it probably exaggerates differences between layers. The slab's free faces can set its gap. The melt's height is fixed by an assumed volume for each oxide, which the added thickness mostly repeats.", "note": "This is one small glass. Its step scatters from glass to glass by 0.6 to 1.2 V, depending on the layer, so only the mean of many is a prediction. A state's shares are of its weight inside VASP's PAW spheres, and another division would give other shares.", "caution": "Some of these results are doubtful; see the notes after them.", "zero_of_the_shifts": "The blank only adds HfO₂ to HfO₂, which should shift nothing, yet its vacuum step lies 0.26 ± 0.05 V from that of the stack with no layer, for an unknown cause. So the zero of these shifts is unsure by about that much, and those from the blank were mostly more negative than the measured ones.", "threshold_shift_of_all_cells_V": {"mean": -0.281, "standard_error": 0.082, "cells": 128, "mean_from_the_stack_with_no_layer": -0.016}, "r2SCAN": {"vacuum_step_hafnia_less_silica_eV": -2.529, "slab_gap_eV": 3.848, "highest_filled_state_shares": {"O": 0.89, "Si": 0.0, "Hf": 0.0, "Tm": 0.11, "Gd": 0.0}, "lowest_empty_state_shares": {"O": 0.15, "Si": 0.0, "Hf": 0.68, "Tm": 0.06, "Gd": 0.11}, "threshold_shift_V": 0.585, "largest_force_left_eV_per_angstrom": 0.219, "dopants": {"Gd": {"effective_coordination_number": 5.76, "oxygen_bond_angstrom": 2.278, "share_of_its_oxygens_on_Si": 0.65, "share_of_its_oxygens_on_Hf": 0.52}, "Tm": {"effective_coordination_number": 5.34, "oxygen_bond_angstrom": 2.208, "share_of_its_oxygens_on_Si": 0.5, "share_of_its_oxygens_on_Hf": 0.44}}, "Si_O_Si_bridges": 40, "oxygens_on_one_Si": 16, "O_O_bonds": 0}, "structure_from_the_learned_potentials": {"cell_angstrom": [10.5, 10.5, 29.0], "elements": "O O O O O Si Si O Si Si Si Si O O O O O O Si O O O Si O Si Si O Si Si O O O O O O Si O O O O Si O O O O Si Si Si O O O Si Si Si O O O O O O O Si O O O Si O O Si Si O O Hf Hf O Hf Hf O Hf O O O O O Hf O O O O Hf O O Hf Hf Hf Hf Hf O Hf O O Hf Hf O O O O O O O O Hf O O Hf O Hf O O O O O Hf O O Hf O O O O O Hf O O O O Hf O Hf O O O Hf O Tm O Tm O O O O O Gd O O O O O Gd Gd Tm Gd O Tm", "tags": "11100010101011010011110001001100010111001110101101010011110111000111000021212112221112111112212111112221211122222222222121111112212221112112122211111111111111111111", "positions_angstrom": [[8.474, 8.376, 12.527], [10.295, 8.206, 8.148], [10.461, 6.625, 14.823], [3.056, 2.138, 5.159], [9.836, 2.84, 7.452], [6.588, 8.017, 8.409], [9.06, 5.814, 14.953], [6.633, 6.939, 7.204], [2.992, 8.198, 9.27], [5.746, 5.693, 6.716], [5.502, 3.798, 11.131], [9.728, 3.36, 5.897], [9.459, 9.544, 10.284], [0.268, 0.764, 12.202], [7.892, 8.933, 8.254], [1.901, 2.685, 11.69], [4.562, 0.267, 6.326], [6.863, 2.815, 7.392], [5.263, 6.94, 10.898], [9.784, 3.112, 11.821], [6.78, 3.384, 11.99], [6.469, 7.327, 9.85], [1.737, 2.535, 5.993], [1.404, 1.349, 7.069], [3.181, 6.99, 6.572], [0.289, 7.049, 9.208], [0.522, 5.616, 8.401], [4.098, 9.515, 7.193], [9.634, 8.36, 11.439], [2.454, 5.15, 12.57], [2.936, 9.624, 8.345], [5.341, 8.984, 8.082], [10.031, 4.957, 6.023], [7.899, 6.963, 15.235], [1.696, 6.51, 6.171], [0.455, 2.102, 11.263], [1.579, 7.768, 9.871], [0.15, 9.894, 14.468], [3.284, 7.019, 8.207], [5.412, 4.876, 8.078], [2.851, 3.608, 12.645], [0.405, 1.79, 9.646], [5.075, 5.314, 10.786], [1.871, 3.975, 6.761], [0.196, 3.591, 14.292], [6.883, 3.196, 5.797], [9.348, 3.506, 13.349], [7.622, 7.946, 16.572], [3.531, 8.483, 6.07], [8.671, 4.989, 13.602], [0.426, 2.668, 5.037], [0.923, 10.025, 13.031], [5.512, 3.273, 8.192], [0.095, 1.511, 8.024], [1.941, 4.502, 16.531], [5.576, 7.246, 12.409], [2.516, 7.146, 15.627], [9.793, 6.985, 10.505], [6.562, 4.777, 5.668], [2.935, 3.384, 14.279], [2.467, 10.322, 13.444], [9.331, 9.421, 8.672], [9.449, 0.382, 7.927], [4.343, 6.039, 5.992], [8.344, 2.953, 5.189], [3.457, 10.242, 14.756], [5.486, 2.914, 9.75], [4.053, 7.968, 10.458], [0.892, 5.282, 6.863], [4.426, 1.811, 5.95], [4.299, 2.592, 7.373], [5.72, 2.302, 5.102], [7.376, 1.798, 23.533], [8.952, 0.142, 18.253], [2.123, 0.654, 23.952], [0.411, 8.138, 19.757], [3.875, 1.805, 23.533], [0.53, 6.841, 18.02], [4.239, 7.823, 16.367], [2.12, 5.908, 23.96], [0.372, 3.058, 21.954], [9.123, 8.348, 23.902], [1.678, 1.72, 16.975], [0.477, 9.64, 18.152], [3.904, 2.812, 19.826], [5.628, 0.654, 23.956], [2.225, 9.458, 20.12], [6.243, 8.62, 16.132], [2.076, 1.639, 19.703], [7.32, 2.883, 19.803], [5.569, 9.408, 20.351], [0.37, 5.583, 22.146], [3.871, 7.058, 23.53], [2.329, 0.19, 18.169], [9.124, 9.716, 22.424], [5.551, 5.461, 18.301], [7.449, 8.05, 19.869], [5.564, 4.16, 20.273], [0.419, 2.809, 19.95], [9.177, 6.983, 19.996], [9.121, 5.906, 23.963], [0.372, 1.801, 23.533], [5.624, 9.719, 22.427], [5.69, 6.915, 19.751], [5.623, 5.91, 23.96], [9.161, 9.485, 20.194], [7.562, 6.973, 17.888], [2.198, 4.198, 20.22], [7.375, 0.333, 22.135], [5.622, 3.096, 23.907], [9.124, 3.093, 23.916], [2.122, 9.722, 22.424], [2.12, 8.349, 23.896], [0.372, 8.309, 21.943], [7.374, 7.055, 23.532], [0.372, 0.336, 22.138], [9.122, 4.465, 22.441], [7.382, 3.056, 21.954], [5.619, 8.35, 23.902], [3.96, 4.072, 18.185], [3.874, 8.31, 21.944], [7.218, 1.41, 18.331], [2.05, 5.408, 18.444], [2.035, 6.899, 20.087], [9.175, 4.855, 16.265], [5.648, 0.212, 18.789], [9.059, 4.079, 20.327], [7.378, 8.305, 21.946], [3.872, 5.582, 22.147], [5.566, 1.638, 20.214], [3.876, 0.336, 22.14], [5.623, 4.47, 22.438], [2.125, 3.095, 23.908], [9.365, 1.269, 16.626], [7.262, 9.446, 18.428], [4.294, 1.135, 14.971], [0.371, 7.057, 23.53], [9.401, 1.631, 19.55], [3.799, 8.002, 19.853], [9.122, 0.649, 23.954], [7.19, 4.25, 18.323], [7.375, 5.582, 22.146], [2.12, 4.468, 22.437], [3.875, 3.058, 21.951], [3.345, 2.786, 16.291], [6.95, 0.074, 13.848], [8.817, 0.373, 14.784], [8.87, 9.03, 16.481], [3.637, 6.712, 18.209], [4.083, 9.253, 18.17], [4.358, 3.128, 12.147], [4.101, 1.404, 18.093], [6.626, 8.394, 13.717], [0.34, 4.021, 18.385], [5.282, 6.111, 16.443], [8.37, 2.364, 14.028], [4.39, 8.934, 14.577], [2.586, 9.828, 16.15], [0.687, 8.358, 16.078], [9.112, 5.418, 18.454], [0.065, 3.09, 16.368], [6.126, 1.986, 13.499], [0.575, 8.683, 12.207], [1.778, 5.418, 14.538]]}, "structure_after_r2SCAN": {"cell_angstrom": [10.5, 10.5, 29.0], "elements": "O O O O O Si Si O Si Si Si Si O O O O O O Si O O O Si O Si Si O Si Si O O O O O O Si O O O O Si O O O O Si Si Si O O O Si Si Si O O O O O O O Si O O O Si O O Si Si O O Hf Hf O Hf Hf O Hf O O O O O Hf O O O O Hf O O Hf Hf Hf Hf Hf O Hf O O Hf Hf O O O O O O O O Hf O O Hf O Hf O O O O O Hf O O Hf O O O O O Hf O O O O Hf O Hf O O O Hf O Tm O Tm O O O O O Gd O O O O O Gd Gd Tm Gd O Tm", "tags": "11100010101011010011110001001100010111001110101101010011110111000111000021212112221112111112212111112221211122222222222121111112212221112112122211111111111111111111", "positions_angstrom": [[8.687, 8.735, 12.586], [10.282, 8.184, 8.137], [10.491, 6.704, 14.589], [3.056, 2.138, 5.159], [9.836, 2.84, 7.452], [6.588, 8.017, 8.409], [9.079, 5.922, 14.701], [6.633, 6.939, 7.204], [2.994, 8.201, 9.265], [5.746, 5.693, 6.716], [5.536, 3.862, 11.046], [9.728, 3.36, 5.897], [9.51, 9.631, 10.228], [0.186, 0.897, 12.251], [7.892, 8.933, 8.254], [1.949, 2.629, 11.601], [4.562, 0.267, 6.326], [6.863, 2.815, 7.392], [5.252, 6.942, 10.869], [9.836, 3.247, 11.586], [6.83, 3.572, 11.918], [6.483, 7.369, 9.869], [1.737, 2.535, 5.993], [1.404, 1.349, 7.069], [3.181, 6.99, 6.572], [0.284, 7.045, 9.211], [0.522, 5.616, 8.401], [4.098, 9.515, 7.193], [9.755, 8.509, 11.403], [2.462, 5.157, 12.286], [2.936, 9.624, 8.345], [5.341, 8.984, 8.082], [10.031, 4.957, 6.023], [7.898, 7.034, 14.997], [1.696, 6.51, 6.171], [0.475, 2.157, 11.18], [1.585, 7.75, 9.849], [0.321, 9.942, 14.328], [3.284, 7.019, 8.207], [5.412, 4.876, 8.078], [2.89, 3.635, 12.464], [0.449, 1.744, 9.617], [5.033, 5.341, 10.669], [1.871, 3.975, 6.761], [0.257, 3.75, 14.026], [6.883, 3.196, 5.797], [9.395, 3.676, 13.096], [7.632, 8.0, 16.343], [3.531, 8.483, 6.07], [8.718, 5.149, 13.316], [0.426, 2.668, 5.037], [1.063, 10.155, 12.912], [5.512, 3.273, 8.192], [0.095, 1.511, 8.024], [1.949, 4.615, 16.279], [5.6, 7.174, 12.39], [2.577, 7.255, 15.36], [9.807, 7.076, 10.549], [6.562, 4.777, 5.668], [2.985, 3.491, 14.099], [2.586, 10.554, 13.243], [9.336, 9.422, 8.629], [9.449, 0.382, 7.927], [4.343, 6.039, 5.992], [8.344, 2.953, 5.189], [3.527, 10.389, 14.585], [5.524, 2.896, 9.736], [4.055, 7.99, 10.459], [0.892, 5.282, 6.863], [4.426, 1.811, 5.95], [4.299, 2.592, 7.373], [5.72, 2.302, 5.102], [7.369, 1.828, 23.219], [8.951, 0.199, 17.829], [2.116, 0.685, 23.639], [0.395, 8.203, 19.48], [3.868, 1.835, 23.219], [0.523, 6.897, 17.781], [4.271, 7.904, 16.129], [2.113, 5.939, 23.647], [0.366, 3.088, 21.64], [9.116, 8.378, 23.588], [1.644, 1.813, 16.771], [0.495, 9.705, 17.903], [3.9, 2.859, 19.547], [5.621, 0.685, 23.642], [2.236, 9.525, 19.844], [6.254, 8.686, 15.896], [2.1, 1.71, 19.455], [7.287, 2.948, 19.494], [5.574, 9.482, 20.055], [0.363, 5.614, 21.832], [3.864, 7.089, 23.216], [2.315, 0.268, 17.927], [9.116, 9.746, 22.11], [5.539, 5.546, 18.044], [7.458, 8.137, 19.572], [5.565, 4.217, 19.989], [0.435, 2.861, 19.638], [9.167, 7.057, 19.729], [9.114, 5.937, 23.649], [0.365, 1.831, 23.22], [5.617, 9.75, 22.114], [5.676, 6.992, 19.483], [5.616, 5.941, 23.646], [9.134, 9.541, 19.908], [7.52, 7.027, 17.653], [2.196, 4.261, 19.933], [7.368, 0.363, 21.821], [5.615, 3.127, 23.594], [9.117, 3.123, 23.602], [2.115, 9.752, 22.11], [2.113, 8.38, 23.582], [0.365, 8.34, 21.629], [7.366, 7.086, 23.219], [0.365, 0.367, 21.824], [9.116, 4.496, 22.127], [7.375, 3.086, 21.64], [5.612, 8.381, 23.588], [3.964, 4.144, 17.934], [3.867, 8.341, 21.63], [7.23, 1.479, 18.043], [2.039, 5.478, 18.167], [2.034, 6.978, 19.809], [9.153, 4.904, 15.973], [5.656, 0.274, 18.501], [9.045, 4.078, 20.022], [7.371, 8.335, 21.632], [3.865, 5.613, 21.833], [5.577, 1.704, 19.916], [3.869, 0.367, 21.826], [5.616, 4.501, 22.124], [2.118, 3.126, 23.594], [9.345, 1.231, 16.167], [7.258, 9.517, 18.126], [4.361, 1.262, 14.859], [0.364, 7.088, 23.216], [9.531, 1.656, 19.08], [3.794, 8.061, 19.563], [9.115, 0.68, 23.64], [7.145, 4.302, 18.028], [7.368, 5.613, 21.832], [2.113, 4.499, 22.123], [3.868, 3.088, 21.637], [3.338, 2.884, 16.104], [6.935, 0.27, 13.554], [8.95, 0.456, 14.149], [8.916, 9.014, 16.286], [3.635, 6.773, 17.939], [4.108, 9.305, 17.9], [4.409, 3.156, 12.043], [4.088, 1.465, 17.856], [6.62, 8.548, 13.541], [0.36, 4.081, 18.088], [5.293, 6.18, 16.193], [8.47, 2.526, 13.81], [4.424, 9.068, 14.36], [2.637, 9.958, 15.94], [0.712, 8.419, 15.874], [9.113, 5.474, 18.176], [0.006, 3.112, 16.067], [6.156, 2.231, 13.488], [0.763, 8.851, 12.021], [1.832, 5.519, 14.273]]}, "notes_on_the_results": {"known_limit": "Where our DFT code holds a lanthanide's 4f shell in the core, it uses pslibrary's PAW files with an added f projector. That projector was set by agreement with VASP, so a repeat in VASP isn't wholly independent. "}, "run_times": ["melt and quench of 2 cells with the learned potential PET-MAD, 64 runs (164 atoms): 3,252 to 5,712 s each on 4 vCPUs (AMD EPYC, Intel Xeon).", "r²SCAN relaxation in VASP, 128 runs (164 atoms): 1,380 to 11,804 s each on 16 vCPUs (AMD EPYC, Intel Xeon).", "HSE06 single point in VASP, 4 runs (164 atoms): 1,364 to 2,276 s each on 16 vCPUs (AMD EPYC)."]}